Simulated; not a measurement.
{"formula": "CeCo3B2", "space_group": "P6/mmm", "property": "relaxed structure and ground state", "method": {"name": "vdW-DF3-opt2", "program": "VASP 6.6.1", "in_general": "The crystal is relaxed with density functional theory in VASP, a plane-wave PAW code, using vdW-DF3-opt2, a nonlocal van der Waals functional, with spin. DFT starts from a learned potential's guess (PET-MAD or PET-OMat) where that lies near the starting structure, and from the starting structure too where the guess goes far. A few collinear magnetic orders are tried wherever a moment survives, and the relaxation keeps the starting symmetry unless such an order lowers it. All this is at 0 K, for perfectly ordered crystals, without zero-point energy, spin–orbit coupling or a Hubbard U. VASP gives the energies, forces and stresses, and our own optimiser moves the atoms and the cell, with the stress corrected for the finite cutoff."}, "notes": ["Ce's 4f electrons are in the valence. Functionals often place such levels poorly, and we haven't tested vdW-DF3-opt2 on them."], "structure": {"cell": {"a": 5.007, "c": 3}, "sites": [["Ce", "1a", 0, 0, 0], ["Co", "3g", 0.5, 0, 0.5], ["B", "2c", "1/3", "2/3", 0]], "relaxed_in": "vdW-DF3-opt2", "starting_structure": "a measured one from the Crystallography Open Database", "before_relaxation": {"space_group": "P6/mmm", "cell": {"a": 5.061, "c": 3.038}, "sites": [["Ce", "1a", 0, 0, 0], ["Co", "3g", 0.5, 0, 0.5], ["B", "2c", "1/3", "2/3", 0]]}}, "values": {"volume_Å3_per_atom": 10.86, "density_g_per_cm3": 8.63, "formation_energy_eV_per_atom": -0.513, "band_gap_eV": 0.0, "magnetic_order": "none"}, "measured": ["Measured at an unlisted temperature: a = 5.061 Å and c = 3.038 Å (Monatshefte für Chemie 104, 1623, 1973; COD 1510931). The relaxed volume is 3.4% smaller."], "notes_on_the_results": {"notes": ["Relaxed CeCo₃B₂: space group P6/mmm, 6 atoms in the primitive cell, 10.86 Å³ per atom, 8.63 g/cm³", "Neighbours: Ce has 6 B at 2.89 Å, 12 Co at 2.92 Å and 2 Ce at 3.00 Å. Co has 4 B at 2.08 Å, 4 Co at 2.50 Å and 4 Ce at 2.92 Å. B has 6 Co at 2.08 Å and 3 Ce at 2.89 Å [BCo₆Ce₃ tricapped trigonal prism].", "Formation energy: −0.513 eV per atom, from fcc Ce (space group Fm-3m), ferromagnetic hcp Co (space group P6_3/mmc) and α-rhombohedral B (space group R-3m).", "Magnetism: no moments. No lower state came from starting with parallel or opposed spins.", "Band gap (vdW-DF3-opt2): none, so it is a metal. The density of states at the Fermi level, averaged over about 0.1 eV, is 0.48 per eV per atom."]}, "run_times": {"this_calculation": ["VASP, vdW-DF3-opt2 single point, 17 runs: from 57 s (6 atoms, 96 k-points, spin-polarised, light settings) to 26 min (12 atoms, 294 k-points, spin-polarised, light settings) on 16 vCPUs, summing to 2.2 h.", "The learned potential PET-OMat, finite-difference Hessian to precondition DFT's relaxation, 2 runs (6 atoms): 8 s each on 4 vCPUs (Intel Xeon).", "VASP, vdW-DF3-opt2 relaxation, 2 runs (6 atoms): 7.3 min (360 k-points, 5 steps) and 15 min (832 k-points, 8 steps) on 16 vCPUs (AMD EPYC).", "VASP, vdW-DF3-opt2 single point with band energies (6 atoms, 832 k-points, bands at 180 k-points): 3.0 min on 16 vCPUs (AMD EPYC).", "Together these used 42 vCPU-hours."]}}